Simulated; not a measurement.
{"step": "Mo(N(CH3)2)* + H* → Mo* + HN(CH3)2*", "face": "Mo(110)", "about": "Part of a network of reactions for the thermal atomic layer deposition of Mo on itself. The slab was cut from the crystal at rev-vdW-DF2's lattice (a = 3.149 Å), and is 6.7 Å thick, with its lowest 50% of atoms held. In rev-vdW-DF2's tests of this slab with Cl, CO and an adatom, a finer k-mesh than the energies' moved an energy of adsorption by up to 0.03 eV (1.5%), a wider cell (where the site was the same) by 0.02 eV (0.8%), and more held layers by 0.02 eV (0.9%), where the percentages are of those energies' mean size. ", "method": "Plane-wave PAW DFT in our DFT code. rev-vdW-DF2 made the structures and vibrations, from starts that learned potentials proposed, and r²SCAN+rVV10, optB88-vdW and RPBE are single points on those structures. optB88-vdW is close kin to rev-vdW-DF2, so their agreement shows little, and RPBE has no dispersion, so it binds large fragments too weakly. A star marks what is adsorbed. Each fragment is alone in its cell on a clean face, where a film that grows is crowded and rough. Energies are electronic, with no zero-point energy unless they say so. The slab is Mo64, with its lowest 32 atoms held, in a cell of 1.12 nm² by 25 Å, with a dipole correction. Its k-mesh is 2×2 shifted for structures and 3×3 for energies, which are extrapolated from a Gaussian smearing of 0.2 eV. Each energy had a search for lower electronic states. rev-vdW-DF2's also tested for a magnet, and the other methods have spin only where it found one. Wavenumbers are with the slab held still, so by the reduced mass the stretch of a bond to one of its atoms is too low, by up to about half where that atom is much the lighter. Reactants and products are each at their lowest found, and apart, from runs that aren't among those timed here. Atoms count as bonded within 1.22 times the sum of their covalent radii plus 0.1 Å, and hollows of different stacking aren't told apart.", "search": "The learned potential PET-MAD began 36 scans and 80 guesses with the bonds half made, and refined the lowest. Another learned potential climbed from 32 copies of the lowest tops. DFT tried 1 of the lowest paths, and a lower one may exist. Moves between sites and conformers are taken to be faster than the step. One calculator jumped between all these structures, which is the likely cause of any warning on its trajectory's energy.", "known_errors": ["Against 15 barriers of small molecules on Ru, Rh, Ir and NiAl, derived from measurements (three are those of functionals that match molecular beams, one of them RPBE), the mean absolute error was 0.41 eV (46% of the mean size) in rev-vdW-DF2, 0.50 (55%) in r²SCAN+rVV10, 0.35 (39%) in optB88-vdW and 0.16 (18%) in RPBE. On average rev-vdW-DF2 put the 7 from the gas 0.56 eV (77%) too low, the 5 splittings on the surface 0.29 eV (31%) too low and the 3 recombinations 0.28 eV (22%) too high. In rev-vdW-DF2, 29 differences between them of over 0.2 eV (0.87 on average) were 58% off, and 86% had the right sign. So rev-vdW-DF2 missed our pass mark (0.2 eV and 25%, with differences under 50% off and 85% right in sign). RPBE met it. Trends between faces are barely tested. No measured case had a halogen, a precursor or a large ligand, or was on Mo or a silicide.", "In all 26 whole reactions that were checked against tabulated enthalpies (of metal halides, carbonyls and RuO₄), all four methods put the way from the gaseous precursor to the film too far uphill, by a mean 1.6 to 1.9 eV a molecule (47% to 57% of the mean size). Their spread doesn't show this error, and how it's shared among the steps is unknown.", "A random 162 steps were searched again on PET-MAD alone, about three times as hard and from another seed. In rev-vdW-DF2 its top was over 0.1 eV lower (about 14% of a typical barrier) in 24, and that much higher in 11. Only 10 of the lower ones were converged saddles that lead to the products, and those were at most 0.5 eV lower.", "As a test of the program alone, VASP made r²SCAN+rVV10 single points on the same structures for 1099 steps of smaller fragments without spin. Its barriers differed from our DFT code's by a mean 0.004 eV (0.6% of their mean size), and by at most 0.03."], "outcome": "The top is a saddle that was converged on DFT's forces, with a negative curvature along its mode. DFT relaxations from its two sides gave the structures before and after it. Those could stop at 0.05 eV/Å, so either may be a shelf and no true minimum. It's the highest point of a path of several stages, not all of which DFT followed.", "top_above_the_reactants_eV": {"rev-vdW-DF2": 1.25, "r²SCAN+rVV10": 1.32, "optB88-vdW": 1.29, "RPBE": 1.19, "range": "0.13 eV, 10% of their mean size (0.07 eV without RPBE)"}, "reaction_energy_eV": {"rev-vdW-DF2": 0.62, "r²SCAN+rVV10": 0.67, "optB88-vdW": 0.6, "RPBE": 0.41, "range": "0.26 eV, 45% of their mean size (0.07 eV without RPBE)", "signs": "agree"}, "rates": {"about": "By transition-state theory, at kT/h over the highest in free energy of the top and the two sides, with no tunnelling, diffusion or count of equivalent paths. Where two fragments meet, a constant is per site, and is to be multiplied by both coverages. The adsorbate's atoms vibrate harmonically on a rigid slab, with imaginary modes and those under 50 cm⁻¹ raised to that, which understates the entropy of what is loosely bound.", "°C": [200, 300, 400], "forward": {"rev-vdW-DF2_zero_point_change_to_the_top_eV": -0.03, "rev-vdW-DF2_prefactor_over_the_top_at_300_°C_per_s": "3.1e+13", "log10_rate_constant_per_s": {"rev-vdW-DF2": [0.4, 2.8, 4.4], "r²SCAN+rVV10": [-0.4, 2.1, 3.8], "optB88-vdW": [0.0, 2.4, 4.1], "RPBE": [1.0, 3.2, 4.8], "range": [1.4, 1.1, 1.0], "range_without_RPBE": [0.8, 0.7, 0.6]}}, "backward": {"rev-vdW-DF2_zero_point_change_to_the_top_eV": -0.21, "rev-vdW-DF2_prefactor_over_the_top_at_300_°C_per_s": "5.2e+12", "log10_rate_constant_per_s": {"rev-vdW-DF2": [8.2, 9.0, 9.7], "r²SCAN+rVV10": [7.9, 8.8, 9.4], "optB88-vdW": [7.5, 8.5, 9.2], "RPBE": [6.5, 7.6, 8.5], "range": [1.7, 1.4, 1.2], "range_without_RPBE": [0.7, 0.5, 0.5]}}}, "in_rev-vdW-DF2": {"apart": {"Mo(N(CH3)2)*": "Mo to 4 Mo; N to 1 Mo", "H*": "H to 3 Mo", "Mo*": "Mo to 4 Mo", "HN(CH3)2*": "N to 1 Mo"}, "along_the_path": {"before": {"eV_against_the_top_on_the_structures_mesh": -1.0, "parting_Mo1–N6_Å": 2.12, "forming_N6–H11_Å": 2.47, "bonded": "Mo to 4 Mo; N to 1 Mo; H to 3 Mo"}, "top": {"eV_against_the_top_on_the_structures_mesh": 0.0, "parting_Mo1–N6_Å": 2.22, "forming_N6–H11_Å": 1.4, "bonded": "Mo to 4 Mo; N to 1 Mo; H to 1 Mo"}, "after": {"eV_against_the_top_on_the_structures_mesh": -0.72, "parting_Mo1–N6_Å": 2.3, "forming_N6–H11_Å": 1.03, "bonded": "Mo to 4 Mo"}}, "at_the_top": {"bonds_to_the_slab_Å": {"Mo1–Mo(s)": [2.4, 2.4, 2.62, 3.12], "N6–Mo(s)": [2.42], "H11–Mo(s)": [1.89]}, "own_bonds_Å": {"Mo1–N6": 2.22, "C2–N6": 1.48, "N6–C7": 1.48}, "bader_charge_e": -0.19, "bader_charges_e": {"Mo1": 0.18, "C2": 0.29, "N6": -1.0, "C7": 0.29}, "work_function_eV": {"clean": 4.84, "with_it": 3.92}, "d_band_centre_of_the_bonded_atoms_when_clean_eV": -0.21, "largest_move_of_a_slab_atom_Å": 0.16, "wavenumbers_cm-1": "1175i 44 81 99 134 148 156 188 215 223 241 394 466 669 869 989 1066 1106 1109 1178 1371 1394 1409 1416 1427 1432 1573 2891 2892 2963 2964 3002 3005", "structure_Å": "Mo1 0.00 0.00 1.84; C2 -1.33 2.41 3.35; H3 -2.21 3.05 3.55; H4 -0.89 2.09 4.31; H5 -0.58 2.99 2.79; N6 -1.71 1.20 2.58; C7 -2.71 0.43 3.35; H8 -3.01 -0.47 2.78; H9 -3.61 1.03 3.55; H10 -2.26 0.12 4.31; H11 -2.58 1.80 1.65; Mo(s) -1.63 1.16 0.15; Mo(s) -0.67 -1.46 0.05; Mo(s) 1.15 1.12 0.05; Mo(s) 2.09 -1.48 0.06"}}, "run_times": ["a search for a fragment's poses with the learned potential PET-MAD (74 atoms): 136 s on 16 vCPUs (AMD EPYC).", "a search for a step's saddles with the learned potential PET-MAD (75 atoms): 2,221 s on 16 vCPUs (AMD EPYC).", "rev-vdW-DF2 search for a saddle and its ends in our DFT code, with the learned potential PET-MAD choosing the steps (75 atoms): 503 s on 16 vCPUs (AMD EPYC).", "rev-vdW-DF2 relaxation of a slab in our DFT code (64 atoms): 29 s on 16 vCPUs (AMD EPYC).", "rev-vdW-DF2 single point on a slab in our DFT code, with a search for lower electronic states, 3 runs (64 to 75 atoms): 20 to 322 s each on 16 vCPUs (AMD EPYC).", "r²SCAN+rVV10 single point on a slab in our DFT code, with a search for lower electronic states, 2 runs (64 to 75 atoms): 125 to 166 s each on 16 vCPUs (AMD EPYC).", "optB88-vdW single point on a slab in our DFT code, with a search for lower electronic states, 2 runs (64 to 75 atoms): 41 to 56 s each on 16 vCPUs (AMD EPYC).", "RPBE single point on a slab in our DFT code, with a search for lower electronic states, 2 runs (64 to 75 atoms): 43 to 45 s each on 16 vCPUs (AMD EPYC).", "searches for saddles and their ends with a learned potential, and not DFT (75 atoms): 12 s on one shared H100.", "rev-vdW-DF2 force constants of an adsorbate by finite differences in our DFT code, 2 runs (75 atoms): 380 to 446 s each on 16 vCPUs (AMD EPYC)."]}